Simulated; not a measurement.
{"title": "On fluorinated α-Al₂O₃(0001), with 15.3 F per nm², one Al atom takes 2 Me₂amd in exchange for the surface's halide", "sort": "ligand exchange", "process": "A model of a step in thermal atomic layer etching. Materials and reagents are varied systematically, so this pair needn't be a known or workable etch.", "surface": "fluorinated α-Al₂O₃(0001), with 15.3 F per nm². The reacting atom is one of the top Al atoms, chosen for its bonds to F. It starts with 3 O and 3 F as neighbours, of which no F is terminal.", "notation": "Each energy is that of its equation's right side less the left, so it's negative where energy is released. What isn't in square brackets is a gas. Me₂amd is N,N'-dimethylacetamidinate.", "series": [{"series": "On fluorides and fluorinated surfaces, a metal atom takes 2 Me₂amd in exchange for the surface's halide", "what_changes": "the surface", "here": "fluorinated α-Al₂O₃(0001), with 15.3 F per nm²"}, {"series": "On surfaces of Al₂O₃ that end in a halide, a metal atom takes 2 Me₂amd in exchange for the surface's halide", "what_changes": "the face or the site", "here": "fluorinated α-Al₂O₃(0001), with 15.3 F per nm²"}, {"series": "On fluorinated α-Al₂O₃(0001), with 15.3 F per nm², one Al atom takes 2 of an anionic ligand in exchange for the surface's halide", "what_changes": "the ligand", "here": "Me₂amd"}, {"series": "On fluorinated α-Al₂O₃(0001), with 15.3 F per nm², one Al atom takes one Me₂amd after another", "what_changes": "their number", "here": 2}], "method": {"slab": "The slab was cut from the bulk crystal, with 4 Al–O₃–Al layers, of which the lowest is held. Each outer Al and its three O were replaced by three F. Its back has the same ending, which is held too. For this record DFT relaxed all but the 28 held atoms of the slab's 126 (Al₄₂O₄₂F₄₂), in a periodic cell of 12.58 by 12.58 Å at 120° (1.37 nm²) that is 25 Å high.", "dft": "Plane-wave PAW DFT in our DFT code, with a cutoff of 570 eV (around which the plane waves fade out), the Γ point alone, Gaussian smearing of 0.02 eV and a dipole correction. Each gas is one molecule in a box, at the same cutoff. Structures were converged on r²SCAN+rVV10's own forces, to 0.03 eV/Å unless a doubt says otherwise, by our optimiser, in which a learned potential only chooses the next point. Each energy is then a single point with a search for lower electronic states, magnetic ones included. The values in HSE06-D3(BJ), rev-vdW-DF2, RPBE and ωB97M-V are such single points on r²SCAN+rVV10's structures, and not those methods' own minima or saddles. RPBE has no dispersion term, so can put a state that dispersion binds, as it does a large adsorbed molecule, far too high.", "search": "Each changed surface was searched with the potential PET-MAD-S 1.6, learned from r²SCAN without spin, with D3(BJ) added, in 144 to 480 relaxations from random starts, short hot dynamics, ligands placed anew and hops of anions. Only forms in which every ligand is whole and bonded to the reacting atom, and no other metal atom has moved by over 1.6 Å, were counted. Those counts include a deeper search, from new starts and with more moves of anions, for the surface with 2 Me₂amd on its Al atom and 2 F fewer and the surface without its Al atom and 3 F. The vacancy was also searched without the limit on moves, which gained 0.1 eV at most. More starts were then made from these states' forms and their relatives' (with other ligands, or more or fewer, on this slab or a like one), and most were first relaxed and ranked with a second learned potential. Such a start led DFT to the given form of [the surface with 1 Me₂amd on its Al atom and 1 F fewer]. This record's counts and times leave out that ranking, and the starts that weren't kept. Molecules' shapes and spins were searched with the learned potential OrbMol-v2. DFT relaxed the lowest one or few of each, and its own lowest is given. A lower form may exist."}, "known_errors": ["This sort missed our check against the temperatures at which chlorosilanes and TiCl₄ begin to etch fluoride powders, which tests only an order. Over 17 cases, the energy of an atom's whole removal from one flat face in r²SCAN+rVV10 put 28 of 38 like pairs (74%) in the measured order, where the mark was 75% and chance gives 50%. Those cases rest on seven slabs, and no other ligand or sort of surface was tested.", "A search with twice the effort and another seed led DFT to a form of one of the changed surfaces over 0.1 eV lower in 11 of 46 repeated cases (by up to 1.33 eV). Those repeats were made without any deeper search. On halides, slabs with 1.5 to 2.1 times the atoms changed 12 cases' energies by 0.076 eV on average (2.1% of their mean size), and by at most 0.22. VASP, on the same structures and where it found the same total moments, changed 26 cases' energies by 0.035 eV on average (1.3% of their mean size), and by at most 0.18. A finer k-mesh changed 24 cases' energies by 0.007 eV on average (0.2% of their mean size), and by at most 0.08.", "With two or more ligands on the atom, one search alone can miss a far lower form. ", "Molecules and crystals passed our check of the changes between like cases, against measured or tabulated enthalpies, which include the vibrations that these energies lack. r²SCAN+rVV10's mean errors, with their shares of the enthalpies' mean size, were 0.17 eV (5%) for 19 sublimations of halides, 0.10 eV (9%) for 13 gaseous dimers and adducts, 0.31 eV (33%) for 9 gas reactions that each exchange two to four F for Cl (half of it from InF₃ alone) and 0.33 eV (35%) for 4 reactions that form gaseous acetylacetonates. In the first two groups its values mostly lie above the enthalpies. On r²SCAN+rVV10's structures the four shares were 4, 8, 50 and 52% in HSE06-D3(BJ); 11, 10, 39 and 46% in rev-vdW-DF2; 43, 42, 41 and 53% in RPBE; 4, 5, 35 and 24% in ωB97M-V.", "Energies are electronic ones, extrapolated to no smearing, with no zero-point, thermal or entropy terms and no spin–orbit coupling. They hold for this slab and coverage, and the slab's size wasn't varied for this case.", "These are differences between minima. No barrier was calculated, nor any decomposition of the ligands, and each gas is the one written molecule, though some would condense or form larger ones."], "doubts": ["Its metal atoms are sixfold, under a closed layer of bridging F, so it's probably far less reactive than a rough fluorinated surface."], "values": [{"quantity": "energy to take up the last ligand from its acid", "definition": "[the surface with 1 Me₂amd on its Al atom and 1 F fewer] + H(Me₂amd) → [the surface with 2 Me₂amd on its Al atom and 2 F fewer] + HF", "eV": {"r²SCAN+rVV10": 0.88, "HSE06-D3(BJ)": 0.61, "rev-vdW-DF2": 0.71, "RPBE": 1.35, "ωB97M-V": 0.75}, "agreement": "The 4 methods with dispersion agree on the sign, and span 0.27 eV, or 31% of r²SCAN+rVV10's value. RPBE, without dispersion, has the same sign as r²SCAN+rVV10."}, {"quantity": "energy for the atom to leave with its ligands", "definition": "[the surface with 2 Me₂amd on its Al atom and 2 F fewer] → [the surface without its Al atom and 3 F] + AlF(Me₂amd)₂", "eV": {"r²SCAN+rVV10": 2.24, "HSE06-D3(BJ)": 2.26, "rev-vdW-DF2": 1.92, "RPBE": 0.14, "ωB97M-V": 2.32}, "agreement": "The 4 methods with dispersion agree on the sign, and span 0.40 eV, or 18% of r²SCAN+rVV10's value. RPBE, without dispersion, has the same sign as r²SCAN+rVV10."}, {"quantity": "energy for the atom to leave as its plain halide", "definition": "[the starting surface] → [the surface without its Al atom and 3 F] + AlF₃", "eV": {"r²SCAN+rVV10": 4.86, "HSE06-D3(BJ)": 4.6, "rev-vdW-DF2": 4.01, "RPBE": 2.45, "ωB97M-V": 4.67}, "agreement": "The 4 methods with dispersion agree on the sign, and span 0.85 eV, or 17% of r²SCAN+rVV10's value. RPBE, without dispersion, has the same sign as r²SCAN+rVV10."}, {"quantity": "energy of the whole removal from this site", "definition": "[the starting surface] + 2 H(Me₂amd) → [the surface without its Al atom and 3 F] + AlF(Me₂amd)₂ + 2 HF", "eV": {"r²SCAN+rVV10": 5.06, "HSE06-D3(BJ)": 4.67, "rev-vdW-DF2": 4.25, "RPBE": 2.98, "ωB97M-V": 4.89}, "agreement": "The 4 methods with dispersion agree on the sign, and span 0.81 eV, or 16% of r²SCAN+rVV10's value. RPBE, without dispersion, has the same sign as r²SCAN+rVV10."}], "notes": ["With 1 Me₂amd, 1 of the surface's own O has changed site. That state's energy includes this, on which the methods can differ much.", "With 1 Me₂amd, the Al atom has moved 2.5 Å from its site, and is already partly removed.", "With 2 Me₂amd, the Al atom has moved 3.0 Å from its site, and is already partly removed."], "states": {"about": "All of these are r²SCAN+rVV10's, unless a key names another method. An atom's number is its place in the cell, and a bonded neighbour is any atom within about 1.3 times the sum of the covalent radii. A slab's gap and edges are those of the whole thin slab at its k-points, surface states and underside included, so they aren't the material's own. Where a molecule has no bound empty level, its LUMO is a state of its box. The dipole is the whole cell's, and is positive where its positive end is on top. Numbers differ from state to state. Positions are those of the reacting atom, its ligands and their bonded neighbours, or of the atoms around a vacancy, with the vacuum along +z.", "each": [{"state": "the starting surface", "formula": "Al₄₂O₄₂F₄₂", "bonded_neighbours_Å": {"Al104": "F113 1.76, F116 1.76, F120 1.76, O79 1.92, O74 1.92, O73 1.92"}, "bonds_that_tie_it_to_the_surface_Å": {"Al104": [1.76, 1.76, 1.76, 1.92, 1.92, 1.92]}, "bader_charges_e": {"Al104": 2.62}, "gap_eV": {"r²SCAN+rVV10": 7.71, "HSE06-D3(BJ)": 8.7}, "band_edges_from_the_vacuum_eV": {"r²SCAN+rVV10": {"highest_filled": -9.32, "lowest_empty": -1.61}, "HSE06-D3(BJ)": {"highest_filled": -10.19, "lowest_empty": -1.5}}, "dipole_e_Å": -0.04, "positions_Å": "O73 1.11 0.96 10.24; O74 0.28 -1.44 10.24; O79 -1.39 0.48 10.24; Al104 0.00 0.00 11.48; F113 1.52 -0.31 12.31; F116 -1.03 -1.15 12.31; F120 -0.49 1.47 12.31"}, {"state": "the surface with 1 Me₂amd on its Al atom and 1 F fewer", "formula": "Al₄₂C₄H₉N₂O₄₂F₄₁", "other_starts_relaxed_by_dft_lie_higher_by_eV": [0.31, 0.31, 0.72, 0.82], "bonded_neighbours_Å": {"Al104": "O74 1.76, F113 1.76, F116 1.88, N130 1.88, N126 1.94, C128 2.34"}, "bonds_that_tie_it_to_the_surface_Å": {"Al104": [1.76, 1.76, 1.88]}, "ligands'_bonds_to_metal_atoms_Å": ["Me₂amd: N126–Al104 1.94, C128–Al104 2.34, N130–Al104 1.88"], "rise_from_its_starting_place_Å": 1.83, "bader_charges_e": {"Al104": 2.59, "N126": -1.46, "N130": -1.48, "sum over the ligands": -0.79}, "gap_eV": {"r²SCAN+rVV10": 4.44, "HSE06-D3(BJ)": 5.22}, "dipole_e_Å": 1.12}, {"state": "the surface with 2 Me₂amd on its Al atom and 2 F fewer", "formula": "Al₄₂C₈H₁₈N₄O₄₂F₄₀", "other_starts_relaxed_by_dft_lie_higher_by_eV": [0.05, 0.05], "bonded_neighbours_Å": {"Al104": "F113 1.77, N129 1.93, N140 1.94, N125 1.94, N144 1.94, C127 2.35, C142 2.35"}, "bonds_that_tie_it_to_the_surface_Å": {"Al104": [1.77]}, "ligands'_bonds_to_metal_atoms_Å": ["Me₂amd: N125–Al104 1.94, C127–Al104 2.35, N129–Al104 1.93", "Me₂amd: N140–Al104 1.94, C142–Al104 2.35, N144–Al104 1.94"], "rise_from_its_starting_place_Å": 2.71, "bader_charges_e": {"Al104": 2.56, "N125": -1.46, "N129": -1.46, "N140": -1.46, "N144": -1.45, "sum over the ligands": -1.59}, "gap_eV": {"r²SCAN+rVV10": 4.03, "HSE06-D3(BJ)": 4.73}, "band_edges_from_the_vacuum_eV": {"r²SCAN+rVV10": {"highest_filled": -4.75, "lowest_empty": -0.72}, "HSE06-D3(BJ)": {"highest_filled": -5.32, "lowest_empty": -0.59}}, "dipole_e_Å": 1.32, "positions_Å": "Al104 1.18 -0.23 14.19; F113 1.51 -0.34 12.45; N125 2.06 -1.80 14.91; C126 2.01 -3.22 15.10; C127 3.12 -1.06 15.22; C128 4.44 -1.58 15.67; N129 2.86 0.23 15.02; C130 3.88 1.26 15.12; H131 1.07 -3.60 14.69; H132 2.82 -3.74 14.57; H133 2.05 -3.50 16.16; H134 4.83 -0.98 16.49; H135 5.16 -1.49 14.85; H136 4.39 -2.62 15.97; H137 4.70 1.11 14.42; H138 3.43 2.22 14.90; H139 4.29 1.31 16.13; N140 -0.70 -0.61 14.47; C141 -1.64 -1.63 14.87; C142 -0.93 0.69 14.70; C143 -2.18 1.25 15.26; N144 0.15 1.40 14.40; C145 0.33 2.77 14.84; H146 -1.83 -1.62 15.95; H147 -2.59 -1.55 14.35; H148 -1.22 -2.61 14.62; H149 -2.40 2.22 14.80; H150 -3.03 0.58 15.11; H151 -2.06 1.42 16.34; H152 0.47 2.82 15.93; H153 -0.53 3.40 14.59; H154 1.20 3.19 14.36"}, {"state": "H(Me₂amd)", "formula": "C₄H₁₀N₂", "other_starts_relaxed_by_dft_lie_higher_by_eV": [0.05], "bonded_neighbours_Å": {"H1": "N2 1.00"}, "bader_charges_e": {"H1": 0.39, "N6": -1.24}}, {"state": "HF", "formula": "HF", "bonded_neighbours_Å": {"H1": "F2 0.92"}, "bader_charges_e": {"H1": 0.72, "F2": -0.72}}, {"state": "the surface without its Al atom and 3 F", "formula": "Al₄₁O₄₂F₃₉", "bonded_neighbours_Å": {"O74": "Al96 1.75, Al70 1.79, Al62 1.88", "O79": "Al92 1.75, Al69 1.79, Al62 1.88", "O73": "Al95 1.75, Al67 1.79, Al62 1.88", "Al96": "O74 1.75, O78 1.82, O83 1.86, F112 1.85, F118 1.86", "Al92": "O79 1.75, O76 1.82, O82 1.86, F106 1.85, F116 1.86", "Al95": "O73 1.75, O81 1.82, O88 1.86, F115 1.85, F111 1.86", "F116": "Al103 1.78, Al92 1.86", "F111": "Al99 1.78, Al95 1.86"}, "gap_eV": {"r²SCAN+rVV10": 6.72, "HSE06-D3(BJ)": 7.78}, "dipole_e_Å": 0.28, "positions_Å": "O73 7.45 11.89 10.23; O74 6.58 9.39 10.23; O79 4.84 11.39 10.23; Al92 4.46 12.93 10.98; Al95 8.96 11.46 10.98; Al96 5.44 8.29 10.98; F111 8.82 12.80 12.26; F116 3.37 12.13 12.26"}, {"state": "AlF(Me₂amd)₂", "formula": "AlC₈H₁₈N₄F", "bonded_neighbours_Å": {"Al1": "F2 1.68, N18 1.92, N3 1.92, N22 2.00, N7 2.00, C20 2.38, C5 2.38"}, "bader_charges_e": {"Al1": 2.56, "F2": -0.9, "N3": -1.46, "N7": -1.42, "N18": -1.46, "N22": -1.43}, "homo_lumo_gap_eV": {"r²SCAN+rVV10": 4.32, "HSE06-D3(BJ)": 4.81}, "positions_Å": "Al1 9.68 10.57 9.75; F2 9.97 11.30 11.23; N3 10.69 9.03 9.24; C4 11.84 8.58 8.50; C5 9.81 8.19 9.80; C6 9.99 6.71 9.83; N7 8.81 8.86 10.33; C8 7.77 8.26 11.13; H9 12.36 9.45 8.11; H10 12.55 8.02 9.12; H11 11.58 7.95 7.64; H12 10.09 6.33 8.81; H13 9.16 6.20 10.31; H14 10.92 6.45 10.35; H15 8.17 7.69 11.98; H16 7.14 9.04 11.53; H17 7.13 7.58 10.54; N18 8.34 11.29 8.58; C19 6.96 11.18 8.19; C20 9.21 12.12 8.00; C21 8.82 13.08 6.93; N22 10.42 11.95 8.50; C23 11.54 12.78 8.16; H24 6.49 10.40 8.78; H25 6.85 10.90 7.13; H26 6.40 12.11 8.35; H27 9.67 13.67 6.58; H28 8.05 13.76 7.29; H29 8.40 12.54 6.07; H30 11.86 12.66 7.12; H31 11.36 13.84 8.34; H32 12.39 12.49 8.80"}, {"state": "AlF₃", "formula": "AlF₃", "bonded_neighbours_Å": {"Al1": "F4 1.63, F3 1.63, F2 1.63"}, "bader_charges_e": {"Al1": 2.6, "F4": -0.87}}]}, "run_times": ["r²SCAN+rVV10 relaxation in our DFT code, with the learned potential PET-MAD choosing the steps, 11 runs (122 to 154 atoms): 31 to 311 s each on 16 vCPUs (AMD EPYC, AMD EPYC 9755, Intel Xeon).", "r²SCAN+rVV10 single point in our DFT code, with a search for lower electronic states, 11 runs (122 to 154 atoms): 44 to 267 s each on 16 vCPUs (AMD EPYC, AMD EPYC 9755, Intel Xeon).", "search for low forms with the learned potential PET-MAD and D3(BJ), 7 runs (122 to 154 atoms): 1,306 to 4,447 s each on 16 vCPUs (AMD EPYC, Intel Xeon).", "search for low forms with the learned potential PET-MAD and D3(BJ) (126 atoms): 1,660 s on 32 vCPUs (Intel Xeon).", "rev-vdW-DF2 single point in our DFT code, with a search for lower electronic states, 5 runs (122 to 154 atoms): 33 to 93 s each on 16 vCPUs (AMD EPYC, AMD EPYC 9755, Intel Xeon).", "RPBE single point in our DFT code, with a search for lower electronic states, 5 runs (122 to 154 atoms): 27 to 57 s each on 16 vCPUs (AMD EPYC, AMD EPYC 9755).", "HSE06-D3(BJ) single point in our DFT code, with a search for lower electronic states, 3 runs (122 to 126 atoms): 11 to 13 s each on one H200.", "ωB97M-V single point in our DFT code, with a search for lower electronic states, 3 runs (122 to 126 atoms): 25 to 26 s each on one H200.", "HSE06-D3(BJ) single point in our DFT code, with a search for lower electronic states (140 atoms): 20 s on one H100.", "ωB97M-V single point in our DFT code, with a search for lower electronic states (140 atoms): 28 s on one H100.", "HSE06-D3(BJ) single point in our DFT code, with a search for lower electronic states (154 atoms): 463 s on 16 vCPUs (AMD EPYC).", "ωB97M-V single point in our DFT code, with a search for lower electronic states (154 atoms): 1,231 s on 16 vCPUs (Intel Xeon).", "search for a molecule's low forms with the learned potential OrbMol-v2, 4 runs (2 to 32 atoms): 16 to 201 s each on 8 vCPUs (AMD EPYC).", "r²SCAN+rVV10 relaxation of a molecule in our DFT code, with the learned potential OrbMol-v2 choosing the steps, 5 runs (2 to 32 atoms): 12 to 93 s each on 16 vCPUs (AMD EPYC).", "r²SCAN+rVV10 single point of a molecule in our DFT code, with a search for lower electronic states, 4 runs (2 to 16 atoms): 29 to 47 s each on 8 vCPUs (AMD EPYC).", "rev-vdW-DF2 single point of a molecule in our DFT code, with a search for lower electronic states, 3 runs (2 to 16 atoms): 18 to 47 s each on 8 vCPUs (AMD EPYC).", "RPBE single point of a molecule in our DFT code, with a search for lower electronic states, 3 runs (2 to 16 atoms): 9 to 29 s each on 8 vCPUs (AMD EPYC).", "HSE06-D3(BJ) single point of a molecule in our DFT code, with a search for lower electronic states, 2 runs (16 to 32 atoms): 27 to 95 s each on 16 vCPUs (AMD EPYC, Intel Xeon).", "ωB97M-V single point of a molecule in our DFT code, with a search for lower electronic states, 2 runs (16 to 32 atoms): 129 to 663 s each on 16 vCPUs (AMD EPYC, Intel Xeon).", "HSE06-D3(BJ) single point of a molecule in our DFT code, with a search for lower electronic states, 2 runs (2 to 4 atoms): 19 to 20 s each on 8 vCPUs (AMD EPYC).", "ωB97M-V single point of a molecule in our DFT code, with a search for lower electronic states, 2 runs (2 to 4 atoms): 63 to 66 s each on 8 vCPUs (AMD EPYC).", "r²SCAN+rVV10 single point of a molecule in our DFT code, with a search for lower electronic states (32 atoms): 78 s on 16 vCPUs (Intel Xeon).", "rev-vdW-DF2 single point of a molecule in our DFT code, with a search for lower electronic states (32 atoms): 58 s on 16 vCPUs (Intel Xeon).", "RPBE single point of a molecule in our DFT code, with a search for lower electronic states (32 atoms): 30 s on 16 vCPUs (Intel Xeon)."]}